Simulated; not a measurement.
{"formula": "Cu3AsS4", "space_group": "P-43m", "property": "band gap", "method": {"name": "HSE06, without phonons or spin–orbit coupling", "program": "dft", "known_error": "In our tests HSE06 closed several narrow gaps, of up to 0.3 eV, and an optical one of 0.75 eV. A zero can also be false where the real crystal has a lower symmetry."}, "notes": ["The calculation keeps the crystal's symmetry, so it could miss a gap that needs orbitals or charges to order, or atoms to pair.", "The remaining notes are on the crystal's structure and ground state.", "A real form can lie above another if it is made at high pressure or temperature. DFT can also misrank two forms, as r²SCAN puts rutile above anatase, and hcp Co above bcc.", "r²SCAN puts Cu's and Ag's filled d levels too high, so such a compound's gap is typically 0.6 to 1.1 eV too narrow, and can close."], "values": {"band_gap_eV": 0.0}, "measured": ["Measured on Cu3AsS4 (phase not stated): band gap 1.24 eV (298 K).", "Measured on Cu3AsS4 (Pmn21): band gap 1.24 eV."], "structure": {"cell": {"a": 5.259}, "sites": [["Cu", "3c", 0, 0.5, 0.5], ["As", "1a", 0, 0, 0], ["S", "4e", 0.2524, 0.2524, 0.2524]], "relaxed_in": "r²SCAN", "starting_structure": "a calculated one from the Materials Project"}, "ground_state": {"method": "r²SCAN", "program": "dft", "energy_above_hull_meV_per_atom": 36, "band_gap_eV": 0.0, "magnetic_order": "none"}, "notes_on_the_results": {"notes": ["The valence and conduction bands overlap, by at least 0.57 eV.", "The remaining notes are on the crystal's structure and ground state.", "Another structure of this formula, one built by analogy with a form of Cu₃SbS₄, in space group I-42m, lies 14 meV per atom below the crystal."]}, "run_times": {"this_property": ["HSE06 single point with band energies (8 atoms, 5×5×5 k-mesh, bands at 4 k-points): 62 s on 16 vCPUs (AMD EPYC).", "HSE06 single point (8 atoms, 5×5×5 k-mesh): 22 s on 16 vCPUs (Intel Xeon).", "Together these used 22 vCPU-minutes."]}}